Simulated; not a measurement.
{"film": "Rh", "face": "Rh(100)", "precursor": "[RhCl(CO)2]2", "co_reactants": ["O2"], "about": "A calculated cycle of thermal atomic layer deposition (ALD), in growth on one face of the film itself, so it says nothing of nucleation on another material. Its values are calculated, and use a measurement only where they say so. The precursor and the process may never have been tried, and volatility wasn't calculated. * marks an adsorbed species, (g) a gas and (s) a solid. Formulas show which atoms are joined, and no multiple bonds.", "caveat": "In rev-vdW-DF2's tests of this slab with Cl, CO and an adatom, a finer k-mesh than the energies' moved an energy of adsorption by up to 0.01 eV (0.6%), a wider cell (where the site was the same) by 0.007 eV (0.4%), and more held layers by 0.02 eV (1.1%), where the percentages are of those energies' mean size.", "series": ["Thermal ALD on Rh(100) with O2, in which the metal's precursor changes", "Thermal ALD on Rh(100) from [RhCl(CO)2]2, in which the co-reactant changes", "Thermal ALD from [RhCl(CO)2]2 and O2, in which the film or its face changes"], "conditions": "[RhCl(CO)2]2 at 10 Pa for 2 s, then O2 at 100 Pa for 10 s, each followed by 5 s in vacuum. Single RhCl(CO)2 units are in equilibrium with larger molecules, which are taken to land as such units with no barrier.", "method": {"slab": "The slab was cut from the crystal at rev-vdW-DF2's lattice (a = 3.811 Å), and is 7.6 Å thick, with its lowest 60% of atoms held. In rev-vdW-DF2 its surface energy is 14% above that of the lowest face that was tried, (111).", "dft": "Plane-wave PAW DFT in our DFT code. Each adsorbed fragment and each step was calculated alone on a slab about 11 to 14 Å wide. Learned potentials proposed poses and paths, and rev-vdW-DF2 gave the structures and the adsorbates' harmonic vibrations. r²SCAN+rVV10, optB88-vdW and RPBE are single points on those. optB88-vdW is close kin to rev-vdW-DF2, so their agreement shows little. RPBE has no dispersion, and can leave a molecule unbound on those structures, which acts as a false barrier to its landing, so its kinetics means little for bulky precursors.", "network": "The steps were listed by rule: the loss of each ligand, the scissions of small fragments, chosen transfers of H and of ligands, and the ways to volatile products. A step outside that list may be faster. A metal complex or silane that any of our cycles doses is taken only in the pose in which it lands, even where a step makes it on the face. Some have a form that is lower by 0.2 to about 2 eV, so such a step can be far too slow. No step here joins C* to C2*, which can matter. ", "rates": "Harmonic transition-state theory, on the adsorbates' own modes less a saddle's lowest, with those under 50 cm⁻¹ raised to that, and ideal gases with their full entropy. There's no tunnelling, and equivalent paths count once. Diffusion and a molecule's landing in its adsorbed state are assumed to have no barrier. An atom joins or leaves a solid, with no barrier, as a bare adatom. On a flat face a lone one usually lies well above the solid, so the last ligand may leave more easily at a real step or island. A metal atom can also do so with one of the face's O, as at a kink, and in a further run with one halogen. Either can give etching, which may or may not be real. Where DFT's layers of a compound film's own elements, or of Al or Zn, gather into islands, atoms also pass straight between those and the solids, which can speed etching as well as growth, though a step's values are a lone adatom's. Other atoms first have to leave theirs.", "simulation": "Our own mean-field rate equations, with 15 sites a nm² and nothing fitted to measurements, ran from the clean face for up to 100 cycles. Residues can go on building up for thousands, so even a growth that isn't marked as still changing may later fall, or stop. By-products never return, one with a metal, Si or B but no C or H leaves no faster than its vapour pressure in that functional allows (where it isn't also a reactant, and the calculated solids and 100 Pa of O2 can make it up; RPBE's is often many powers of ten above the others', and can give false etching), and the face keeps its structure. In a cycle, residues stay on top and block the face, and a solid that their chemical potentials favour is only noted. The precursor was also run by itself, on the steps that all its cycles on this face share, and once more with its metal's carbides, nitrides, oxides and phosphides free to grow and one atomic layer of the film within reach. Any carbon of its own can also become graphite, with no barrier, in a third such run, and in no other. In those three its own O, and its N except on a nitride, are crowded as its other fragments are. No other solid has a surface of its own, so the model can miss the growth of an oxide that ends a real window. The cycles ended sooner only where they repeated exactly, or were very slow to integrate. Any others are marked as still changing if their deposit varied by over 5% plus 0.005 atoms a nm² in the last 30, unless they swing. A swing's mean can depend on the time steps. Bare foreign adatoms that are under 1e-20 a site name no solid, unless the face also holds islands of them, or bare carbon chains. A gas whose solids weren't calculated is assumed to have another halide's vapour pressure: RhCl3 takes RhI3's. In rev-vdW-DF2 at 300 °C, 37 pairs of one metal's like chlorides, bromides and iodides, of which at least one was under 100 Pa, differed by a mean 0.8 powers of ten (6% of the free energy of vaporisation), and Mo's and Rh's fluorides by up to 4.", "crowding": "A fragment's binding weakens as in DFT's layers of it, or of one with the same two or more atoms other than H, and steeply beyond the densest, which a small cell can make too sharp for a large ligand. Any other, and NH3, is raised by the layer's spreading pressure times its van der Waals footprint, and if it's volatile by at most its binding. Any attraction in DFT's layers is left out, unless single atoms gather into islands. A gas with a calculated vapour pressure counts as volatile above 1e-4 Pa, a sharp switch that can itself start or stop the growth. Only this cycle's own layers lend their curves, so another cycle on this face may crowd the same fragment differently. A molecule that may lie on top of the layer takes almost no room, so one that evaporates slowly can pile up past a layer. A metal complex's saddle is raised as its reactants are, and any other by the mean of its two sides. There are no hydrogen bonds between unlike species, so NH3 and H2O are hindered too much. In 5678 of our rev-vdW-DF2 calculations of a fragment or a saddle in a layer of another, made after this rule was chosen, the mean rise was 0.52 eV, and 0.80 eV by this rule, whose mean error was 0.50 eV (77% of the rises' mean size). 40% of those layers were of O, CO, Cl or F, and 75% on pure metals. A full layer can jam, since a step's products need their whole size in it, which can give a false lack of growth. Growth can be very sensitive to those sizes: making one residue 7% smaller cut one cycle's a hundredfold, and giving fragments that differ only in H their own sizes, in place of one, moved some onsets by over 200 K, in several functionals alike. The model also assumes that H crowds only H, that bare metal atoms crowd only each other, that a co-reactant's own O, N, halogen, Si, B, Al or Zn species crowd only each other (but for O beside a halide or oxide precursor), and that all the rest crowd each other. In DFT's layers those groups do crowd each other. The assumption stands in for a real layer's defects and for reactions on top of it, so the groups' amounts can add up to more than a real face holds. One further run has a single group."}, "checks_against_measurements": ["This model missed our pass mark against published processes (70% of each outcome right, and temperatures within 50 K, better than guessing their median and 75% in order). So did an earlier version, whose cases guided its changes. It ran at its own doses, on flat faces, and is fitted to no case, but wasn't built blind to any. Growth counted, self-limited or not, at any temperature that the paper tried, unless one foreign solid stayed favoured. The figures are rev-vdW-DF2's. Its new cases are too few for a pass. Of 6 processes that grew the metal, it grew it in 3, but all of those are just old cases with one more dose. In 6 that grew an oxide or a nitride, it grew no metal, but nothing else either. For 7 precursors, its temperatures of decomposition were a mean 219 K from the published ones (42% of the absolute temperature; +162 K with its sign), or 120 K (23%; +40 K) if their carbon can become graphite, against 85 K for guessing their median. Many of the published ones are only upper bounds, and one is disputed. On the old cases, which are no test of the changes, it grew the metal in 19 of the 24 that did (RPBE in 4, and rev-vdW-DF2 in 2 if every adsorbate crowds every other), and wrongly in 3 of the 11 that didn't. It was off by 78 K (16%; +58 K) in 18 lowest reported temperatures of growth, against 47 K for guessing, and by 267 K (50%; +255 K) in 8 of decomposition, or 126 K (24%; +37 K) with graphite, against 86 K. Temperatures outside 50 to 650 °C count as those ends, and without graphite 9 of the 15 precursors didn't decompose below 650 °C. Most of the processes that grew the metal burn the ligands of Ru, Rh or Ir, and none confirms the model's growth from a chloride, or of a silicide or an aluminide.", "The model also missed our pass mark on published processes for Co, Cu, Ni, Pt, W and four nitrides, with no silicide or aluminide among them. They were listed beforehand, but the model was then changed after runs on closely related cycles, and a few weren't calculated. In rev-vdW-DF2 it grew the metal in 13 of 15 that did (7 if every adsorbate crowds every other, and 4 in RPBE), though two of those were only a Cu precursor's own decomposition. The count stayed at 13 until more of nitrogen's steps were added, which made it 14, but that came after these results had been seen, so the gain is no test. It grew the metal in just 2 of 12 more that had been set aside as poorer tests. It grew a conducting nitride in 2 of 10 that did, and only from 450 °C. Of 28 that gave an oxide, another nitride or nothing, it wrongly grew the conductor in 11 (4 with that crowding), and nothing in 14. With O₂ or O₃ as the only co-reactant, all 12 processes of Co, Cu, Ni and W really gave oxides, but it gave the metal in 7. It was off by a mean 122 K (23% of the absolute temperature; +89 K with its sign) in 11 lowest reported temperatures of growth, most of all on the nitrides, against 79 K for guessing their median. In 11 temperatures of decomposition, many only bounds and none on Cu or Ni, it was off by 264 K (51%; +264 K), or 135 K (26%; +84 K) with graphite, against 66 K. Those figures count as 650 °C the 2 that didn't grow below that, and the 7 that didn't decompose (1 with graphite).", "Against the tabulated enthalpies of 26 whole reactions of 12 precursors (halides, carbonyls and RuO₄), for each molecule of precursor, the mean absolute error was 1.57 eV (47% of the mean size) in rev-vdW-DF2, 1.59 (47%) in r²SCAN+rVV10, 1.94 (57%) in optB88-vdW and 1.76 (52%) in RPBE. Every one was too far uphill in every method, so the methods' spread doesn't show this error. VASP repeated three of them in all but RPBE, and was a further 0.05 to 0.36 eV uphill (2% to 13% of the error). In rev-vdW-DF2, 93 differences between them of over 0.3 eV (5.1 on average) were 15% off, and 95% had the right sign. So rev-vdW-DF2 missed our pass mark (0.5 eV and 15%). For 3 that burn two precursors' ligands, the mean absolute error was 5.53 eV (8.9% of the mean size) in rev-vdW-DF2, 4.46 (7.1%) in r²SCAN+rVV10, 5.67 (9.1%) in optB88-vdW and 4.88 (7.8%) in RPBE. So rev-vdW-DF2 missed our pass mark (the same).", "Against 15 barriers of small molecules on Ru, Rh, Ir and NiAl, derived from measurements (three are those of functionals that match molecular beams, one of them RPBE), the mean absolute error was 0.41 eV (46% of the mean size) in rev-vdW-DF2, 0.50 (55%) in r²SCAN+rVV10, 0.35 (39%) in optB88-vdW and 0.16 (18%) in RPBE. On average rev-vdW-DF2 put the 7 from the gas 0.56 eV (77%) too low, the 5 splittings on the surface 0.29 eV (31%) too low and the 3 recombinations 0.28 eV (22%) too high. In rev-vdW-DF2, 29 differences between them of over 0.2 eV (0.87 on average) were 58% off, and 86% had the right sign. So rev-vdW-DF2 missed our pass mark (0.2 eV and 25%, with differences under 50% off and 85% right in sign). RPBE met it. Trends between faces are barely tested. No measured case had a halogen, a precursor or a large ligand, or was on Mo or a silicide.", "Against 9 binding energies of H, O and small molecules on Ru, Rh and Ir, derived from measurements, the mean absolute error was 0.33 eV (29% of the mean size) in rev-vdW-DF2, 0.49 (43%) in r²SCAN+rVV10, 0.33 (29%) in optB88-vdW and 0.29 (25%) in RPBE. In rev-vdW-DF2, all of them were too strong. RPBE's error is mostly that of NH₃ and two alkanes, which it binds too weakly or not at all. In rev-vdW-DF2, 7 differences between them of over 0.2 eV (0.61 on average) were 25% off, and 100% had the right sign. So rev-vdW-DF2 missed our pass mark (0.2 eV and 25%, with differences under 50% off and 85% right in sign). Trends between faces are barely tested. No measured case had a halogen, a precursor or a large ligand, or was on Mo or a compound."], "this_network": {"fragments": 19, "steps": {"with a saddle": 18, "dropped, since a fragment of theirs falls apart by itself": 1}, "layers": 5}, "how_steps_are_given": "Each functional's list is the reaction energy and the barrier (electronic, in eV), and log10 of the rate constant per second at 200, 300 and 400 °C. All are for the bare face, and count from reactants that lie apart, so crowding changes them. A rate is the constant times each reactant's coverage, and a landing's is for one site at its dose's pressure. The bonds and the prefactor are rev-vdW-DF2's, and the prefactor goes with the electronic barrier at 300 °C. The lists of fastest steps rank only scissions, chosen transfers and desorption, and not additions or most other reverse steps, which may be faster.", "cycle": {"simulation": "rev-vdW-DF2's at 200 °C", "outcome": "self-limited growth", "its last cycle's balance for each Rh atom, to two figures, without traces but with side reactions, which an endless supply of gas can make huge": "0.47 [RhCl(CO)2]2(g) + 0.061 RhCl(CO)2(g) + 0.49 O2(g) → Rh(s) + 0.99 CO2(g) + 0.5 Cl2(g) + CO(g)", "doubt": "For its gases to leave at 200 °C, the model's crowding has to weaken their binding: Cl2's by at least 3.2 eV. On a real face they may stay, or react in another way.", "route": "One closed route along that cycle's net flows, for one unit of Rh. Others run beside it, so its net reaction needn't be the balance. On balance this route takes up no O2.", "net": {"reaction": "1/2 [RhCl(CO)2]2(g) → Rh(s) + 1/2 Cl2(g) + 2 CO(g)", "electronic energy, and free energy at 200, 300 and 400 °C with each gas at 1 bar, in eV": {"rev-vdW-DF2": [2.52, 1.08, 0.81, 0.54], "r²SCAN+rVV10": [2.77, 1.33, 1.06, 0.79], "optB88-vdW": [2.53, 1.08, 0.81, 0.54], "RPBE": [2.61, 1.17, 0.89, 0.63]}, "agreement": "The functionals agree on the sign at 300 °C, where they differ by up to 0.25 eV, or 28% of its mean size.", "by_other_methods": {"about": "Enthalpy at 298 K, partly from measurement. The gases and the solid's free atoms are in each method, in Gaussians, with rev-vdW-DF2's vibrations. The atoms condense by their elements' measured enthalpies of sublimation (CRC Handbook, 2000), and a compound forms from its elements in rev-vdW-DF2. It has no spin–orbit coupling, whose lowering of a heavy atom would put deposition further downhill. No rate or simulation uses it. Against the tabulated enthalpies of 12 reductions of gaseous halides and oxides by H₂, the mean absolute error was 0.46 eV (20% of the mean size) in ωB97M-V, 0.55 (23%) in ωB97M(2) and 0.35 (15%) in CCSD(T). So ωB97M-V missed our pass mark (0.5 eV and 15%). On the 26 reactions by which the slabs' methods were checked, the mean absolute error was 0.72 eV (21% of the mean size) in ωB97M-V, 0.85 (25%) in ωB97M(2) and 0.32 (9.4%) in CCSD(T). On the 3 that burn ligands, the mean absolute error was 1.68 eV (2.7% of the mean size) in ωB97M-V, 1.68 (2.7%) in ωB97M(2) and 0.32 (2.1%) in CCSD(T) (on the 1 that gave a value). No scored case had Rh or Ir.", "enthalpy_at_25_°C_eV": {"ωB97M-V": 1.53, "ωB97M(2)": 2.15}}}, "doses": [{"dose": "[RhCl(CO)2]2", "sum": "1/2 [RhCl(CO)2]2(g) → Rh(s) + 2 CO(g) + Cl*", "steps": [{"step": "[RhCl(CO)2]2(g) → 2 RhCl(CO)2*", "times": "1/2", "rev-vdW-DF2": [-5.65, 0.0, 3.6, 3.6, 3.5], "r²SCAN+rVV10": [-6.49, 0.0, 3.6, 3.6, 3.5], "optB88-vdW": [-5.53, 0.0, 3.6, 3.6, 3.5], "RPBE": [-3.07, 0.0, 3.6, 3.5, 2.6]}, {"step": "RhCl(CO)2* → RhCl(CO)* + CO*", "rev-vdW-DF2": [-0.35, 0.05, 12.2, 12.3, 12.4], "r²SCAN+rVV10": [-0.36, 0.04, 12.4, 12.5, 12.5], "optB88-vdW": [-0.35, 0.04, 12.3, 12.4, 12.5], "RPBE": [-0.4, 0.04, 12.4, 12.4, 12.5], "bonds_at_the_saddle": "Rh–C 2.43 Å", "log10_prefactor": 12.8}, {"step": "RhCl(CO)* → RhCl* + CO*", "rev-vdW-DF2": [0.1, 0.39, 8.8, 9.5, 10.0], "r²SCAN+rVV10": [0.17, 0.36, 9.1, 9.8, 10.3], "optB88-vdW": [0.09, 0.39, 8.8, 9.5, 10.1], "RPBE": [-0.09, 0.41, 8.5, 9.3, 9.8], "bonds_at_the_saddle": "Rh–C 2.72 Å", "log10_prefactor": 12.9}, {"step": "RhCl* → Rh* + Cl*", "rev-vdW-DF2": [-0.23, 0.17, 10.5, 10.8, 11.0], "r²SCAN+rVV10": [-0.38, 0.08, 11.5, 11.7, 11.7], "optB88-vdW": [-0.2, 0.17, 10.5, 10.8, 11.0], "RPBE": [0.12, 0.41, 8.0, 8.7, 9.3], "bonds_at_the_saddle": "Rh–Cl 2.54 Å", "log10_prefactor": 12.3}, {"step": "CO* → CO(g)", "times": "2", "rev-vdW-DF2": [2.12, 2.12, -6.1, -2.3, 0.3], "r²SCAN+rVV10": [2.33, 2.33, -8.4, -4.2, -1.3], "optB88-vdW": [2.06, 2.06, -5.5, -1.8, 0.7], "RPBE": [1.66, 1.66, -1.3, 1.7, 3.7], "log10_prefactor": 16.3}, {"step": "Rh* → Rh(s)", "reaction_energy_eV": {"rev-vdW-DF2": -0.83, "r²SCAN+rVV10": -0.84, "optB88-vdW": -0.76, "RPBE": -0.67}}]}, {"dose": "O2", "sum": "Cl* → 1/2 Cl2(g)", "steps": [{"step": "2 Cl* → Cl2(g)", "times": "1/2", "note": "No minimum was found for Cl2*, whose pieces stand for it.", "rev-vdW-DF2": [4.83, 4.83, -35.2, -26.4, -20.2], "r²SCAN+rVV10": [5.54, 5.54, -42.8, -32.6, -25.5], "optB88-vdW": [4.77, 4.77, -34.6, -25.9, -19.8], "RPBE": [3.73, 3.73, -23.5, -16.7, -12.0], "log10_prefactor": 16.1}]}]}, "competing_reactions": {"fastest_steps_of_each_reactant_and_ligand": {"RhCl(CO)2*": [{"step": "RhCl(CO)2* → RhCl(CO)* + CO*", "values": "as above"}, {"step": "RhCl(CO)2* → Rh(CO)2* + Cl*", "rev-vdW-DF2": [-0.5, 0.09, 11.5, 11.6, 11.7], "r²SCAN+rVV10": [-0.59, 0.06, 11.8, 11.9, 12.0], "optB88-vdW": [-0.47, 0.1, 11.4, 11.5, 11.7], "RPBE": [-0.42, 0.14, 10.9, 11.2, 11.3], "bonds_at_the_saddle": "Rh–Cl 3.14 Å", "log10_prefactor": 12.4}, {"step": "RhCl(CO)2* + O* → RhCl(CO)* + CO2*", "note": "Its top is the highest of several saddles.", "rev-vdW-DF2": [0.33, 1.31, -1.1, 1.4, 3.1], "r²SCAN+rVV10": [0.3, 1.43, -2.4, 0.3, 2.1], "optB88-vdW": [0.36, 1.29, -0.9, 1.5, 3.2], "RPBE": [0.35, 1.3, -1.0, 1.4, 3.1], "bonds_at_the_saddle": "Rh–C 2.19 Å, C–O 1.74 Å", "log10_prefactor": 12.9}, {"step": "RhCl(CO)2* → RhCl(CO)2(g)", "rev-vdW-DF2": [4.02, 4.02, -24.6, -17.2, -12.1], "r²SCAN+rVV10": [4.56, 4.56, -30.3, -22.0, -16.1], "optB88-vdW": [3.98, 3.98, -24.1, -16.9, -11.8], "RPBE": [2.44, 2.44, -7.8, -3.4, -0.3], "log10_prefactor": 18.1}], "O2*": [{"step": "O2* → 2 O*", "rev-vdW-DF2": [-2.43, 0.05, 12.0, 12.1, 12.1], "r²SCAN+rVV10": [-2.73, 0.03, 12.1, 12.2, 12.2], "optB88-vdW": [-2.43, 0.04, 12.0, 12.1, 12.1], "RPBE": [-2.09, 0.08, 11.7, 11.8, 11.9], "bonds_at_the_saddle": "O–O 1.38 Å", "log10_prefactor": 12.5}, {"step": "O2* → O2(g)", "rev-vdW-DF2": [1.94, 1.94, -3.6, -0.2, 2.2], "r²SCAN+rVV10": [1.91, 1.91, -3.3, 0.1, 2.5], "optB88-vdW": [1.97, 1.97, -4.0, -0.4, 2.0], "RPBE": [1.27, 1.27, 3.4, 5.7, 7.2], "log10_prefactor": 16.9}], "CO*": [{"step": "CO* → CO(g)", "values": "as above"}, {"step": "CO* → C* + O*", "rev-vdW-DF2": [0.24, 2.0, -8.6, -5.0, -2.5], "r²SCAN+rVV10": [0.05, 2.01, -8.7, -5.1, -2.5], "optB88-vdW": [0.37, 2.13, -10.0, -6.1, -3.4], "RPBE": [0.64, 2.31, -11.9, -7.7, -4.8], "bonds_at_the_saddle": "C–O 1.87 Å", "log10_prefactor": 12.6}]}, "the_precursor_alone": {"about": "One dose and purge of the precursor on the clean face at 400 °C, in rev-vdW-DF2's simulation.", "gases_given_off_less_taken_up_per_nm2": {"CO(g)": 5100, "RhCl(CO)2(g)": -2600, "Cl2(g)": 1300, "[RhCl(CO)2]2(g)": -4.0, "Cl(g)": 0.021}, "left_on_each_nm2": {"Cl*": 6.9}, "doubt": "For its gases to leave at 400 °C, the model's crowding has to weaken their binding: Cl2's by at least 2.6 eV. On a real face they may stay, or react in another way.", "one_of_its_routes": "RhCl(CO)2(g) → Rh(s) + 1/2 Cl2(g) + 2 CO(g)", "steps": [{"step": "RhCl(CO)2(g) → RhCl(CO)2*", "rev-vdW-DF2": [-4.02, 0.0, -1.6, 0.5, 2.0], "r²SCAN+rVV10": [-4.56, 0.0, -2.8, -0.5, 1.1], "optB88-vdW": [-3.98, 0.0, -1.8, 0.4, 1.8], "RPBE": [-2.44, 0.0, 1.5, 3.0, 3.6]}, {"step": "RhCl(CO)2* → RhCl(CO)* + CO*", "values": "as above"}, {"step": "RhCl(CO)* → RhCl* + CO*", "values": "as above"}, {"step": "RhCl* → Rh* + Cl*", "values": "as above"}, {"step": "CO* → CO(g)", "times": "2", "values": "as above"}, {"step": "2 Cl* → Cl2(g)", "times": "1/2", "values": "as above"}, {"step": "Rh* → Rh(s)", "values": "as above"}]}, "by_thermodynamics": {"about": "Each reactant's most favourable overall reaction by itself or with the film, whatever its rate, among the calculated solids and this network's gases, by rev-vdW-DF2's free energy at 300 °C.", "[RhCl(CO)2]2": {"reaction": "[RhCl(CO)2]2(g) → 2 Rh(s) + 2 C(s) + 2 CO2(g) + Cl2(g)", "electronic energy, and free energy at 200, 300 and 400 °C with each gas at 1 bar, in eV": {"rev-vdW-DF2": [-0.03, -0.9, -1.07, -1.24], "r²SCAN+rVV10": [0.23, -0.64, -0.81, -0.98], "optB88-vdW": [0.19, -0.68, -0.85, -1.02], "RPBE": [0.94, 0.07, -0.1, -0.27]}, "agreement": "The functionals agree on the sign at 300 °C, where they differ by up to 0.97 eV, or 137% of its mean size."}, "O2": {"reaction": "Rh(s) + O2(g) → RhO2(s)", "electronic energy, and free energy at 200, 300 and 400 °C with each gas at 1 bar, in eV": {"rev-vdW-DF2": [-2.83, -1.84, -1.65, -1.45], "r²SCAN+rVV10": [-3.03, -2.04, -1.85, -1.66], "optB88-vdW": [-3.05, -2.07, -1.87, -1.68], "RPBE": [-1.83, -0.85, -0.65, -0.46]}, "agreement": "The functionals agree on the sign at 300 °C, where they differ by up to 1.22 eV, or 81% of its mean size."}}, "decomposition_in_the_gas": {"method": "Single points in Gaussian bases in our DFT code, on PBE0-D3(BJ) structures, for the single steps that a search with the learned potential OrbMol-v2 found likeliest. Saddles have transition-state theory's rates, and bonds that break without one a ceiling, from rejoining at every collision. The rates are for 10 Pa of the vapour in 100 Pa of N2, and are forward ones alone, so less is lost where the products rejoin. Surfaces, chains and routes of several steps aren't counted, and can be far faster. Against 5 measured rates of silanes' and aluminium alkyls' eliminations at high pressure, the rates were off by a mean factor of 18.1 in ωB97M-V, 19.8 in PBE0-D3(BJ) and 86.0 in r²SCAN-D4. As free-energy barriers, in ωB97M-V, 8 differences between them of over 0.2 eV (0.68 on average) were 29% off, and 100% had the right sign. So ωB97M-V missed our pass mark (tenfold, with differences under 50% off and 85% right in sign). No transition metal's rate was checked, nor the slowing at low pressure. These rates aren't in the simulation.", "[RhCl(CO)2]2": {"fastest_at_400_°C": "Rh2Cl2(CO)4 → Rh2Cl2(CO)3 + CO", "log10 of a ceiling on the calculated channels' forward rate per second at 200, 300 and 400 °C": {"ωB97M-V": [-3.2, 0.6, 3.3], "PBE0-D3(BJ)": [-6.4, -2.0, 1.1], "r²SCAN-D4": [-8.6, -3.8, -0.5], "ωB97M(2)": [-6.1, -1.8, 1.2]}, "notes_on_the_results": {"doubts": ["The splitting of Rh2Cl2(CO)4 isn't counted as decomposition. In ωB97M-V, under 0.1% of the formula units in 10 Pa are single RhCl(CO)2 at 100 °C, and 0.156% at 400 °C. The total lacks their reactions with each other, and the oligomers' own channels, but for a neutral ligand's loss."]}}, "O2": {"fastest_at_400_°C": "O2 → 2 O", "log10 of a ceiling on the calculated channels' forward rate per second at 200, 300 and 400 °C": {"ωB97M-V": [-48.3, -38.7, -32.0], "PBE0-D3(BJ)": [-49.1, -39.4, -32.5], "r²SCAN-D4": [-51.4, -41.2, -34.1], "ωB97M(2)": [-47.9, -38.4, -31.7], "CCSD(T)": [-45.8, -36.6, -30.2]}}}}, "simulated_growth": {"about": "Simulated every 25 °C. Growth is the metal's atoms a nm² in the last cycle, and counts from 0.15. It's unlimited, as in chemical vapour deposition, if it's over 30 or if a dose of the precursor by itself still deposits over a quarter as much after 200 to 1,900 s of it, on the shared steps, which lack any traps or routes that this cycle's add. That deposit may then still be changing, by tenfold or more. What one reactant deposits otherwise is named at about that share, and etching is a net loss of the metal. Such rates assume an endless supply of gas. Self-limited growth needn't be saturated, since the cycle may clear the residues that stop a reactant by itself. A window is where growth is self-limited, the metal's share of the deposit is within 9 at.% of the film's, the precursor doesn't go on depositing with its residues, and no foreign solid is named. One is named only if it's favoured at the end of every dose (in unlimited growth, of the precursor's), among the elements and the incomplete set of compounds, nearly all binary, that were calculated. The face also has to hold over one atom a nm² of each of its foreign elements, even if only in whole ligands, so a solid may be favoured within a window too. Of several, the one that gains most for each of its atoms is named, though another may be more stable. All four functionals put every checked deposition from a halide, a carbonyl or RuO4 too far uphill, by about half of its enthalpy's mean size, so a lack of growth, or etching, may be false even where they agree.", "doubt": "The precursor's carbon has no sink in the model's main runs, so any that stays shuts the face, and limits the growth by assumption. A lack of deposition by the precursor alone, or a window's upper end, is therefore no sign that it's stable. In the other limit, if its carbon can also become graphite with no barrier, which may be too easy, the precursor alone first goes on depositing at 200 °C in rev-vdW-DF2. Only bare C atoms and chains become graphite, so any other fragments can jam the face, and delay that by over 100 K. RhCl3 (which is assumed to be as volatile as RhI3) or RhO2 leaves as fast as its vapour pressure in the model allows at 475 to 575 °C in rev-vdW-DF2; 550 to 650 °C in r²SCAN+rVV10; 525 to 650 °C in optB88-vdW; 350 to 425 °C in RPBE. That rate is an upper bound, and the pressure can be several powers of ten off, so any etching, onset or end of growth there is unsure. Near or below the simulated amounts of O*, DFT's layers rebuild the face or react, so their saturation is unsure, and a real face may go on reacting.", "rev-vdW-DF2": {"°C": [100, 150, 200, 250, 300, 350, 400], "Rh in a cycle": [0, 0, 10, 17, 85, 530, 2600], "Rh from the precursor alone, with no sink for its carbon": [0, 0.011, 0.39, 7.4, 78, 530, 2600], "Rh from the precursor alone, if its residues can form solids, and its carbon graphite, with no barrier": [0, 0.011, 0.39, 7.4, 78, 530, 2600], "C left in broken ligands by its first dose": [0, 0, 0, 0, 0, 0, 0], "at_150_°C_where_the_cycles_give_no_growth": {"left_on_each_nm2": {"O*": 10}, "most_limiting_step": "O2* → O2(g), in the dose and purge of [RhCl(CO)2]2. Its barrier on the bare face is 1.94 eV. Made ten times faster both ways, it raises the growth a few cycles later from 0.00064 to 0.027, the most of 7 tried that pile up no residue. Over the last 20 of 200 more cycles the mean growth is 0.027 with that haste, and 0.00064 without."}}, "r²SCAN+rVV10": {"outcomes": {"50 to 125 °C": "no growth of Rh, with solid RhO2 favoured", "150 °C": "no growth of Rh, with solid Rh2O3 favoured", "175 °C": "no growth of Rh, with solid RhO2 favoured", "200 to 300 °C": "self-limited growth", "325 to 650 °C": "unlimited growth"}, "°C": [100, 150, 200, 250, 300, 350, 400], "Rh in a cycle": [0, 0, 10, 10, 12, 25, 130], "Rh from the precursor alone, with no sink for its carbon": [0, 0, 0, 0.075, 1.3, 15, 120], "Rh from the precursor alone, if its residues can form solids, and its carbon graphite, with no barrier": [0, 0, 0, 0.075, 1.3, 15, 120], "C left in broken ligands by its first dose": [0, 0, 0, 0, 0, 0, 0], "at_175_°C_where_the_cycles_give_no_growth": {"left_on_each_nm2": {"O*": 11}, "most_limiting_step": "O2* → O2(g), in the dose and purge of [RhCl(CO)2]2. Its barrier on the bare face is 1.91 eV. Made ten times faster both ways, it raises the growth a few cycles later from 0.0028 to 10, the most of 8 tried that pile up no residue. Over the last 20 of 200 more cycles the mean growth is 10 with that haste, and 0.0028 without."}}, "optB88-vdW": {"outcomes": {"50 to 175 °C": "no growth of Rh, with solid RhO2 favoured", "200 to 225 °C": "self-limited growth", "250 to 650 °C": "unlimited growth"}, "°C": [100, 150, 200, 250, 300, 350, 400], "Rh in a cycle": [0, 0, 7.9, 14, 70, 400, 1900], "Rh from the precursor alone, with no sink for its carbon": [0, 0.011, 0.4, 6.8, 63, 400, 1900], "Rh from the precursor alone, if its residues can form solids, and its carbon graphite, with no barrier": [0, 0.011, 0.4, 6.8, 63, 400, 1900], "C left in broken ligands by its first dose": [0, 0, 0, 0, 0, 0, 0], "at_175_°C_where_the_cycles_give_no_growth": {"left_on_each_nm2": {"O*": 10}, "most_limiting_step": "O2* → O2(g), in the dose and purge of [RhCl(CO)2]2. Its barrier on the bare face is 1.97 eV. Made ten times faster both ways, it raises the growth a few cycles later from 0.0034 to 0.11, the most of 7 tried that pile up no residue. Over the last 20 of 200 more cycles the mean growth is 0.11 with that haste, and 0.0034 without."}}, "RPBE": {"outcomes": {"50 to 100 °C": "no growth of Rh, with solid RhO2 favoured", "125 °C": "no growth of Rh", "150 to 175 °C": "self-limited growth", "200 to 650 °C": "unlimited growth"}, "°C": [100, 150, 200, 250, 300, 350, 400], "Rh in a cycle": [0, 7.0, 9.4, 43, 330, 1800, 6300], "Rh from the precursor alone, with no sink for its carbon": [0, 0.097, 2.5, 36, 320, 1800, 6300], "Rh from the precursor alone, if its residues can form solids, and its carbon graphite, with no barrier": [0, 0.097, 2.5, 36, 320, 1800, 6300], "C left in broken ligands by its first dose": [0, 0, 0, 0, 0, 0, 0], "at_125_°C_where_the_cycles_give_no_growth": {"left_on_each_nm2": {"O*": 9.0}, "most_limiting_step": "O2* → O2(g), in the dose and purge of [RhCl(CO)2]2. Its barrier on the bare face is 1.27 eV. Made ten times faster both ways, it raises the growth a few cycles later from 0.0019 to 6.9, the most of 7 tried that pile up no residue. Over the last 20 of 200 more cycles the mean growth is 6.9 with that haste, and 0.0019 without."}}, "rev-vdW-DF2, if every adsorbate crowds every other": {"50 to 150 °C": "no growth of Rh, with solid RhO2 favoured", "175 to 225 °C": "self-limited growth", "250 to 650 °C": "unlimited growth"}, "rev-vdW-DF2, if a metal atom can join or leave the film with one halogen, as at a kink": {"50 to 150 °C": "no growth of Rh, with solid RhO2 favoured", "175 to 225 °C": "self-limited growth", "250 to 650 °C": "unlimited growth"}}, "one_simulated_cycle": {"about": "Cycle 3 of rev-vdW-DF2's simulation at 200 °C, on each nm². Only the largest amounts are given.", "doses": [{"dose": "[RhCl(CO)2]2", "gases_given_off_less_taken_up": {"CO(g)": 11, "CO2(g)": 10, "[RhCl(CO)2]2(g)": -4.9, "RhCl(CO)2(g)": -0.63, "Cl2(g)": 0.082}, "left_after_its_purge": {"Cl*": 10}}, {"dose": "O2", "gases_given_off_less_taken_up": {"O2(g)": -5.2, "Cl2(g)": 5.2}, "left_after_its_purge": {"O*": 10}}]}, "simulated_window_up_to_400_°C": {"rev-vdW-DF2": "175 to 225 °C", "r²SCAN+rVV10": "200 to 300 °C", "optB88-vdW": "200 to 225 °C", "RPBE": "150 to 175 °C", "agreement": "All have one, but no temperature is in all of them.", "rev-vdW-DF2, if every adsorbate crowds every other": "175 to 225 °C", "rev-vdW-DF2, if a metal atom can join or leave the film with one halogen, as at a kink": "175 to 225 °C", "what the precursor's own deposition leaves of each window if its carbon can also become graphite with no barrier": {"rev-vdW-DF2": "175 to 225 °C", "r²SCAN+rVV10": "200 to 300 °C", "optB88-vdW": "200 to 225 °C", "RPBE": "150 to 175 °C"}, "solids_within_a_cycle": "At 200 °C rev-vdW-DF2 favours solid RhO2 after O2, by 0.52 eV an atom. The model keeps such atoms on top, for another dose to remove, so a real film may be less pure, or that solid."}}